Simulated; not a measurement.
{"formula": "ZrO2", "space_group": "P4_2/nmc", "property": "point defect", "of": {"defect": "interstitial F"}, "method": {"name": "HSE06 supercell at one k-point, with the atoms relaxed from where r²SCAN left them after a search in PBEsol, and corrected for its size, with r²SCAN's changes of energy in a larger supercell of 144 atoms", "program": "VASP 6.6.1, with our DFT code for the band gap and the permittivities, and pydefect 0.10.1 for the correction", "known_error": "This sort of defect wasn't checked systematically, but donors' levels deeper than 0.1 eV were 0.3 eV from measured ones on average, and anion vacancies' 0.5 eV; those tests had no larger supercell and no relaxation in the hybrid. This method failed a later check on impurities of many sorts, though it would have passed without the cases in Ge. It missed 11 of 52 measured levels, and we allowed at most a fifth. With each missed one put at a band edge, it was off by 17% of the gap on average, and a guess of mid-gap by 24%. That leaves out 54 more, which it hadn't settled or hadn't been run for. Of the 33 in hosts other than Ge it missed 2, and was off by 9%, against that guess's 24%."}, "notes": ["Charges from +3 to −1 were calculated, in a supercell of 60 atoms whose images lie 9.6 Å apart. There, at one mean-value k-point, away from Γ, VASP relaxed 16 defect structures with PBEsol, and then, with r²SCAN, the best at each charge that the defect held. A relaxation stops, often at its first step in the second functional, once it is predicted to gain under 4 meV more in the first or 8 meV in the second, and that gain is counted. One that runs out of steps may have up to 50 meV left. The size correction (after Kumagai and Oba) uses a static permittivity of 18 to 75 by axis.", "Only its likeliest places were calculated, so a lower one may have been missed. Only the nearest neighbours are listed, so longer bonds may be left out.", "The remaining notes are on the crystal's structure and ground state.", "The gap in r²SCAN is typically 20 to 30% too narrow, by our tests."], "caution": "Some of these results are doubtful; see the notes after them.", "structure": {"origin_choice": 2, "cell": {"a": 3.601, "c": 5.228}, "sites": [["Zr", "2a", 0.75, 0.25, 0.75], ["O", "4d", 0.25, 0.25, 0.0532]], "relaxed_in": "r²SCAN", "starting_structure": "a calculated one from the Materials Project"}, "values": {"host_band_gap_eV": 5.72, "stable_charges": [3, 1, -1], "transition_levels": [{"charges": "+3/+1", "above_valence_band_eV": 1.41, "below_conduction_band_eV": 4.31}, {"charges": "+1/-1", "above_valence_band_eV": 2.08, "below_conduction_band_eV": 3.64}]}, "ground_state": {"method": "r²SCAN", "program": "our DFT code", "energy_above_hull_meV_per_atom": 27, "magnetic_order": "none"}, "notes_on_the_results": {"notes": ["VASP then relaxed the perfect cell and five of the defect's structures in HSE06, on the same lattice. The perfect cell's atoms hardly moved. The valence-band top is the perfect cell's highest level, moved by r²SCAN's step from its k-point to the true top. The gap of 5.72 eV is HSE06's by our DFT code on r²SCAN's structure, plus the 0.01 eV by which relaxing widened it at the cell's k-point.", "With r²SCAN, VASP also relaxed the states that are stable or nearly so in a larger supercell, of 144 atoms whose images lie 12.7 Å apart, and corrected them likewise. That changed their energies by −0.04 eV at +3, −0.07 eV at +2, −0.05 eV at +1, −0.08 eV at 0 and −0.05 eV at −1. HSE06 wasn't run in that cell, and its energies at those charges are given the same changes.", "As the Fermi level rises through the gap, the defect's charge goes from +3 to +1, then −1. (+3/+1) lies 1.41 eV above the valence-band top and 4.31 eV below the conduction-band bottom. It takes more than one electron at once (negative U), and there the charge +2 lies 0.62 eV higher. (+1/−1) lies 2.08 eV above the valence-band top and 3.64 eV below the conduction-band bottom. It takes more than one electron at once (negative U), and there the charge 0 lies 1.11 eV higher.", "Counting from the valence-band top, the study from r²SCAN's energies, in HSE06's gap of 5.71 eV on r²SCAN's structure, has (+3/+1) at 1.28 eV; (+1/−1) at 1.96 eV.", "At a charge of −1, it has 8 O at 2.35 to 2.42 Å and 6 Zr at 2.40 to 2.72 Å. At a charge of +1, it has 3 Zr at 2.12 to 2.30 Å and 4 O at 2.22 to 2.44 Å, and one O atom has moved 1.7 Å away from it. At a charge of +3, it has 2 Zr at 2.08 Å, and 2 O atoms have moved 1.3 to 1.4 Å away from it.", "The defect's own relaxation in HSE06 gained 0.03 eV at +3, 0.12 eV at +2, 0.01 eV at +1, 0.02 eV at 0 and 0.01 eV at −1.", "HSE06 often makes so wide a gap too narrow, by a few tenths of an eV or, in the widest, by over 2 eV, so levels may lie further from one edge or both than is given, and one just inside the true gap may be missed.", "The functionals r²SCAN and HSE06 agree that this defect can turn positive (a donor level) or negative (an acceptor level), and that it is stable at a charge of +3, +1 and −1. A level counts here however deep it is, and needn't dope the crystal. Of the levels that can be compared, (+3/+1) differs most: r²SCAN and HSE06 put it 22% and 25% of the way up their gaps, and differ by 3% of the gap. These results aren't independent: the hybrid starts from r²SCAN's structures and spins and tries no other charge, and r²SCAN takes HSE06's band edges. The defect wasn't calculated in DD-RSH-CAM.", "Across a series of dopants between the atoms in this crystal, r²SCAN, HSE06 and DD-RSH-CAM mostly agree on the trend of the levels that all three give as values. Among 11 dopants, 33 pairs of those levels have the same charges and lie at least 5% of the gap apart in some functional, and all three put 28 of these pairs in the same order. That leaves out any level that one of them doesn't settle, on which they may agree less. On whether a dopant can turn positive, negative, both or neither anywhere in the gap, they agree for 10 of the 11 whose stable charges all three give.", "The remaining notes are on the crystal's structure and ground state.", "The crystal lies 27 meV per atom above another structure of this formula, a measured one (COD 2300296) in space group P2_1/c."]}, "run_times": {"this_property": ["Our DFT code, r²SCAN single point (6 atoms, 150 k-points): 6 s on 4 vCPUs (Intel Xeon).", "Our DFT code, HSE06 single point with band energies (6 atoms, 72 k-points, bands at 4 k-points): 11 s on 16 vCPUs (AMD EPYC).", "Our DFT code, r²SCAN single point with band energies (6 atoms, 256 k-points, bands at 4 k-points): 9 s on 4 vCPUs (Intel Xeon).", "Our DFT code, r²SCAN DFPT Γ-point phonons, permittivity and Born charges with their ground state (6 atoms, 150 k-points, further k-points of its own for the field's response): 19 s on 4 vCPUs (AMD EPYC).", "pydefect, finite-size charge corrections, 27 runs: 1 to 4 s each on 4 vCPUs (AMD EPYC), summing to 55 s.", "Its runs, timed or not, include those on the perfect crystal, and the semilocal search for the defect's structures."]}}